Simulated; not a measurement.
{"formula": "Cs2MoI2Cl4", "space_group": "I4/mmm", "property": "altermagnetism and spin splitting", "method": {"name": "r²SCAN+U+rVV10 (U = 2.7 eV on Mo)", "program": "dft", "known_error": "Its classing of a given order agreed with a second analysis for all 137 antiferromagnets in our tests, so it is as sure as the calculated order and structure."}, "notes": ["In the calculated order, spins are opposed in all of the Mo–Mo pairs at 7.50 Å and in none at 7.74 Å. The real crystal's pattern can be another.", "The values leave out spin–orbit coupling.", "The remaining notes are on the crystal's structure and ground state.", "r²SCAN+U+rVV10 can choose the wrong magnetic order, or give one to a crystal that really has none."], "caution": "The crystal's structure or ground state is in some doubt; see the notes after the results.", "values": {"is_altermagnet": false, "largest_spin_moment_within_a_sphere_μB": 1.44}, "structure": {"cell": {"a": 7.745, "c": 10.242}, "sites": [["Cs", "4d", 0, 0.5, 0.25], ["Mo", "2a", 0, 0, 0], ["I", "4e", 0, 0, 0.2742], ["Cl", "8h", 0.218, 0.218, 0]], "relaxed_in": "r²SCAN+U+rVV10 (U = 2.7 eV on Mo)", "starting_structure": "a calculated one from the Alexandria database"}, "ground_state": {"method": "r²SCAN+U+rVV10", "program": "dft", "energy_above_hull_meV_per_atom": 78, "magnetic_order": "antiferromagnetic"}, "notes_on_the_results": {"notes": ["It isn't an altermagnet, since a translation takes one spin's atoms to the other's, which makes the two spins' bands the same at every k-point. None of the orders that were searched is one.", "The remaining notes are on the crystal's structure and ground state.", "The gap in r²SCAN+U+rVV10 may be too narrow, but a U on Mo or W can also open a gap in a crystal that is really a metal."]}}